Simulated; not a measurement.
{"formula": "LiTcO4·3H2O", "space_group": "P6_3mc", "property": "refractive index and optical absorption", "method": {"name": "r²SCAN+rVV10 by independent particles, moved to HSE06's gap, without excitons, local fields, phonons or spin–orbit coupling", "program": "dft", "known_error": "In our tests on 54 crystals with direct gaps over 1.2 eV, it missed the refractive index measured below the gap by 3% on average, while Abbe numbers were about a quarter too high, and absorption near the edge was often only half the measured."}, "notes": ["Local fields would lower the index and the absorption most for light polarised perpendicular to its chains.", "The onsets share the error of HSE06's gap. In our tests on 35 oxides of early transition metals to which it gave over 4 eV, HSE06's gap was always wider than the measured one, mostly an edge of absorption, by 1.0 eV on average.", "The remaining notes are on the crystal's structure and ground state.", "The gap in r²SCAN+rVV10 is typically 20 to 30% too narrow, by our tests."], "structure": {"cell": {"a": 7.782, "c": 5.3}, "sites": [["Li", "2a", 0, 0, 0], ["Tc", "2b", "1/3", "2/3", 0.2021], ["O", "2b", "1/3", "2/3", 0.8808], ["O", "6c", 0.1216, 0.8784, 0.7498], ["O", "6c", 0.454, 0.546, 0.3062], ["H", "12d", 0.0667, 0.3314, 0.7543]], "relaxed_in": "r²SCAN+rVV10", "starting_structure": "a calculated one from the Materials Project"}, "values": {"refractive_index_at_long_wavelengths": 1.83, "electronic_permittivity": 3.34, "refractive_index_at_589_nm": 1.88, "refractive_index_at_589_nm_by_polarisation": {"across c": 1.89, "along c": 1.85}, "birefringence_at_long_wavelengths": 0.034, "birefringence_at_589_nm": 0.033, "abbe_number": 24, "onset_of_direct_absorption_at_1_per_μm_eV": 5.1, "onset_above_band_gap_eV": 0.04, "onset_of_direct_absorption_at_10_per_μm_eV": 5.13, "direct_absorption_at_589_nm_per_μm": 0, "efficiency_of_an_ideal_solar_cell_0.5_μm_thick_by_direct_absorption_percent": 0.0}, "ground_state": {"method": "r²SCAN+rVV10", "program": "dft", "energy_above_hull_meV_per_atom": 0, "magnetic_order": "none"}, "notes_on_the_results": {"notes": ["Every transition is moved up by 1.11 eV, which makes the least direct gap 5.08 eV, as in HSE06. The band gap in HSE06 is 5.05 eV, and without phonons nothing is absorbed between the two.", "The transition across r²SCAN+rVV10's least direct gap, at Γ, is weak: its Kane energy 2|p|²/m is 0.02 eV, as a mean over polarisations (0.03 across c and 0.00 along c). That is summed over the 2 transitions within about 0.03 eV of the lowest. The first transition at that point whose mean Kane energy is 1 eV or more lies 0.39 eV higher. But absorption is strong just above that gap, so the transition across the least direct gap doesn't describe the edge.", "The polarisations' onsets lie close together: their spread, from where one reaches 1 per μm to where all do, is 0.07 eV.", "Up to 12 eV, the mean ε₂, smoothed, has 5 peaks, of which the lowest in energy and the most prominent are 7.2 at 5.3 eV, 4.5 at 7.9 eV, 5.8 at 9.1 eV and 2.7 at 11.0 eV."]}, "run_times": {"this_property": ["HSE06 single point with band energies (30 atoms, 36 k-points, bands at 4 k-points): 39 s on 16 vCPUs (AMD EPYC).", "r²SCAN+rVV10 single point with independent-particle optics, 2 runs (30 atoms, 96 k-points): 48 s (1 k-point for the optics, 55 empty bands) and 6.8 min (80 empty bands) on 4 vCPUs (AMD EPYC).", "Together these used 41 vCPU-minutes."]}}